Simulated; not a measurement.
{"formula": "FeGa3", "space_group": "P4_2/mnm", "property": "lattice thermal conductivity", "of": {"temperature_K": 600}, "method": {"name": "the phonons' Boltzmann equation with three-phonon, four-phonon and isotope scattering, and wave-like tunnelling between branches, on forces from r²SCAN", "program": "The DFT code, phono3py 4.13 and FourPhonon 1.3, with our own scripts for the force constants", "known_error": "In our test of r²SCAN near 300 K on 44 crystals that are bonded in three dimensions, it lay typically 13% above single crystals' measured values and 50% above polycrystals', and one in ten was off by a factor of 2."}, "notes": ["The conductivity is a mean over directions, for the perfect lattice as it is at 0 K, whether or not that survives to this temperature.", "The force constants were fitted to the forces in 68 randomly displaced supercells, with Born charges found by perturbation theory with r²SCAN.", "The strongest bonds set the cubic forces' share, which says little of a loosely held atom.", "The carriers' medians are weighted by the heat that each mode carries, and that of the free path needn't be the product of the other two. These medians follow whichever modes still carry the heat, so more scattering can raise them.", "Branches are counted from the lowest at each wavevector.", "The phonons' mesh has 567 wavevectors, and a listed mode's share of the heat is that of all its equivalent wavevectors together. The modes nearest Γ also stand for the longer waves that the mesh misses, so their shares, and those of the lowest frequencies, depend on the mesh.", "Tunnelling between branches is in the conductivity, and is left out of the shares of the heat and of the medians. Tunnelling isn't calculated again for any figure in grains, with one isotope or without four-phonon scattering.", "The grains' walls are taken to scatter every phonon.", "Wavevectors q are in the reciprocal axes of the conventional cell.", "The remaining notes are on the crystal's structure and ground state.", "In an intermetallic compound, boride, carbide or silicide of a transition metal, the gap in r²SCAN can be too wide as well as too narrow."], "structure": {"cell": {"a": 6.185, "c": 6.495}, "sites": [["Fe", "4f", 0.157, 0.157, 0], ["Ga", "4c", 0, 0.5, 0], ["Ga", "8j", 0.3447, 0.3447, 0.2637]], "relaxed_in": "r²SCAN", "starting_structure": "a measured one from the Crystallography Open Database"}, "values": {"conductivity_W_per_m_K": 3.0, "conductivity_by_axis_W_per_m_K": {"a": 3.0, "b": 3.0, "c": 2.8}, "isotopically_pure_conductivity_W_per_m_K": 3.0, "conductivity_in_100_nm_grains_W_per_m_K": 2.2, "lattice_thermal_diffusivity_mm2_per_s": 1.1, "isochoric_heat_capacity_MJ_per_m3_K": 2.61, "heat_carriers": {"median_free_path_nm": 25, "median_speed_km_per_s": 2.7, "median_lifetime_ps": 8.1, "percent_of_heat_capacity_that_carries_half_the_heat": 0.54}, "frequency_below_which_heat_is_carried_cm-1": {"50%": 51, "90%": 174}, "percent_of_heat_by_frequency_cm-1": {"0 to 25": 7, "25 to 50": 40, "50 to 75": 21, "75 to 100": 7, "100 to 125": 7, "125 to 150": 5, "150 to 175": 2, "175 to 200": 3, "200 to 225": 2, "225 to 250": 2, "over 250": 4}, "percent_of_heat_by_branch": {"1": 24, "2": 22, "3": 23, "4": 2, "5": 1, "6": 0, "7 to 48": 28}, "modes_that_carry_the_most_heat": [{"branch": 3, "at": "q = (1/9, 0, 0)", "equivalent_wavevectors": 4, "frequency_cm-1": 33, "speed_km_per_s": 5.4, "lifetime_ps": 30, "percent_of_heat": 6.5}, {"branch": 2, "at": "q = (1/9, 0, 0)", "equivalent_wavevectors": 4, "frequency_cm-1": 21, "speed_km_per_s": 3.4, "lifetime_ps": 53, "percent_of_heat": 4.6}, {"branch": 3, "at": "q = (1/9, 0, 1/7)", "equivalent_wavevectors": 8, "frequency_cm-1": 52, "speed_km_per_s": 5.2, "lifetime_ps": 10, "percent_of_heat": 4.1}, {"branch": 3, "at": "q = (0, 0, 1/7)", "equivalent_wavevectors": 2, "frequency_cm-1": 35, "speed_km_per_s": 4.7, "lifetime_ps": 36, "percent_of_heat": 3.9}, {"branch": 1, "at": "q = (1/9, 0, 1/7)", "equivalent_wavevectors": 8, "frequency_cm-1": 25, "speed_km_per_s": 2.6, "lifetime_ps": 38, "percent_of_heat": 3.8}, {"branch": 3, "at": "q = (1/9, 1/9, 0)", "equivalent_wavevectors": 4, "frequency_cm-1": 48, "speed_km_per_s": 5.4, "lifetime_ps": 18, "percent_of_heat": 3.4}, {"branch": 2, "at": "q = (1/9, 0, 1/7)", "equivalent_wavevectors": 8, "frequency_cm-1": 33, "speed_km_per_s": 3.3, "lifetime_ps": 18, "percent_of_heat": 2.9}, {"branch": 1, "at": "q = (1/9, 1/9, 1/7)", "equivalent_wavevectors": 8, "frequency_cm-1": 31, "speed_km_per_s": 2.7, "lifetime_ps": 27, "percent_of_heat": 2.4}], "heat_capacity_weighted_anharmonic_linewidth_percent_of_frequency": 2.6, "cubic_forces_at_classical_thermal_displacements_percent_of_harmonic": 20, "four_phonon_percent_of_heat_carrying_phonons_scattering": 10, "tunnelling_percent_of_conductivity": 11}, "ground_state": {"method": "r²SCAN", "program": "dft", "energy_above_hull_meV_per_atom": 0, "magnetic_order": "none"}, "notes_on_the_results": {"notes": ["The conductivity would be 11% higher without four-phonon scattering, and unchanged in the relaxation-time approximation.", "Our own correction for the longest sound waves, which phono3py's mesh samples poorly, gives 14% of the conductivity.", "A separate calculation of its harmonic spectrum, by frozen waves, found no imaginary mode at its own wavevectors."]}, "run_times": {"this_property": ["Drawing of randomly displaced supercells: 3 s on 4 vCPUs (AMD EPYC).", "r²SCAN single point, 72 runs: from 10 s (48 atoms, 2×2×2 k-mesh) to 67 s (80 atoms, 18 k-points) on 16 vCPUs (AMD EPYC), summing to 27 min.", "r²SCAN DFPT permittivity and Born charges with their ground state (16 atoms, 5×5×5 k-mesh, 5×5×5 k-mesh for the density and further k-points of its own for the field's response): 27 s on 16 vCPUs (AMD EPYC).", "phono3py and FourPhonon, phonon Boltzmann transport with three-phonon scattering and randomly sampled four-phonon processes, after a fit of force constants to given forces (16 atoms, 567 three-phonon q-points): 4.1 min on 16 vCPUs (AMD EPYC).", "Together these used 8.4 vCPU-hours."]}}